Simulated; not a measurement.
{"fragment": "CH3I", "formula": "CH3I", "face": "Ru(0001)", "about": "Part of a network of reactions for the thermal atomic layer deposition of Ru on itself. The slab was cut from the crystal at rev-vdW-DF2's lattice (a = 2.711, c = 4.276 Å), and is 6.4 Å thick, with its lowest 50% of atoms held. In rev-vdW-DF2's tests of this slab with Cl, CO and an adatom, a finer k-mesh than the energies' moved an energy of adsorption by up to 0.01 eV (0.5%), a wider cell (where the site was the same) by 0.01 eV (0.6%), and more held layers by 0.07 eV (3.3%), where the percentages are of those energies' mean size.", "method": "Plane-wave PAW DFT. rev-vdW-DF2 made the structures and vibrations, from starts that learned potentials proposed, and r²SCAN+rVV10, optB88-vdW and RPBE are single points on those structures. optB88-vdW is close kin to rev-vdW-DF2, so their agreement shows little, and RPBE has no dispersion, so it binds large fragments too weakly. A star marks what is adsorbed. Each fragment is alone in its cell on a clean face, where a film that grows is crowded and rough. Energies are electronic, with no zero-point energy unless they say so. The slab is Ru64, with its lowest 32 atoms held, in a cell of 1.02 nm² by 25 Å, with a dipole correction. Its k-mesh is 2×2 shifted for structures and 3×3 shifted for energies, which are extrapolated from a Gaussian smearing of 0.2 eV. Each energy had a search for lower electronic states. rev-vdW-DF2's also tested for a magnet, and the other methods have spin only where it found one. Free molecules and solids were relaxed in rev-vdW-DF2 too, in cells and meshes of their own, and each method has one cutoff for them and the slab. Atoms count as bonded within 1.22 times the sum of their covalent radii plus 0.1 Å, and hollows of different stacking aren't told apart. Wavenumbers are with the slab held still, so by the reduced mass the stretch of a bond to one of its atoms is too low, by up to about half where that atom is much the lighter.", "search": "The learned potential PET-MAD relaxed 40 starts, which were made by docking it at random sites. It then tried 16 changes to the lowest. Another learned potential relaxed 96 more starts. DFT relaxed 3 of the proposed structures.", "known_errors": ["Against 9 binding energies of H, O and small molecules on Ru, Rh and Ir, derived from measurements, the mean absolute error was 0.33 eV (29% of the mean size) in rev-vdW-DF2, 0.49 (43%) in r²SCAN+rVV10, 0.33 (29%) in optB88-vdW and 0.29 (25%) in RPBE. In rev-vdW-DF2, all of them were too strong. RPBE's error is mostly that of NH₃ and two alkanes, which it binds too weakly or not at all. In rev-vdW-DF2, 7 differences between them of over 0.2 eV (0.61 on average) were 25% off, and 100% had the right sign. So rev-vdW-DF2 missed our pass mark (0.2 eV and 25%, with differences under 50% off and 85% right in sign). Trends between faces are barely tested. No measured case had a halogen, a precursor or a large ligand, or was on Mo or a compound.", "A random 75 early fragments were searched again, about three times as hard and from another seed. In rev-vdW-DF2 that found a state over 0.1 eV lower (3% of a mean formation energy) in 6 of them, by at most 0.8 eV. The larger ones among them had had about 50 to 65 starts on PET-MAD, where later ones have 112."], "adsorption_energy_eV": {"reaction": "CH3I(g) → CH3I*", "rev-vdW-DF2": -1.3, "r²SCAN+rVV10": -1.49, "optB88-vdW": -1.25, "RPBE": -0.46, "range": "1.03 eV, 92% of their mean size (0.24 eV without RPBE)", "signs": "agree"}, "formation_energy_eV": {"reaction": "CH4(g) + HI(g) → CH3I* + H2(g)", "rev-vdW-DF2": -0.64, "r²SCAN+rVV10": -0.75, "optB88-vdW": -0.62, "RPBE": 0.28, "range": "1.03 eV, 180% of their mean size (0.13 eV without RPBE)", "signs": "differ, but only by RPBE's"}, "desorption": {"about": "Whole, by detailed balance with an ideal gas, assuming that every collision sticks with no barrier, on 15 sites a nm². It may react sooner. The adsorbate's atoms vibrate harmonically on a rigid slab, with imaginary modes and those under 50 cm⁻¹ raised to that, which understates the entropy of what is loosely bound.", "°C": [200, 300, 400], "rev-vdW-DF2_zero_point_change_on_adsorbing_eV": -0.0, "free_energy_of_adsorption_at_10_Pa_eV": {"rev-vdW-DF2": [-0.18, 0.04, 0.26], "r²SCAN+rVV10": [-0.37, -0.15, 0.07], "optB88-vdW": [-0.13, 0.09, 0.31], "RPBE": [0.66, 0.88, 1.1]}, "log10_rate_constant_per_s": {"rev-vdW-DF2": [1.9, 4.1, 5.7], "r²SCAN+rVV10": [-0.1, 2.5, 4.3], "optB88-vdW": [2.4, 4.6, 6.0], "RPBE": [10.8, 11.5, 12.0], "range": [10.9, 9.0, 7.7], "range_without_RPBE": [2.5, 2.1, 1.7]}}, "in_rev-vdW-DF2": {"bonded": "I to 3 Ru", "bonds_to_the_slab_Å": {"I5–Ru(s)": [2.7, 2.71, 3.23]}, "own_bonds_Å": {"C1–H2": 1.1, "C1–H3": 1.09, "C1–H4": 1.09, "C1–I5": 2.24}, "bader_charge_e": 0.14, "bader_charges_e": {"C1": -0.19, "H2": 0.06, "H3": 0.05, "H4": 0.06, "I5": 0.17}, "work_function_eV": {"clean": 5.3, "with_it": 4.35}, "d_band_centre_of_the_bonded_atoms_when_clean_eV": -1.46, "largest_move_of_a_slab_atom_Å": 0.06, "wavenumbers_cm-1": "40 56 63 85 105 120 384 782 792 1153 1382 1386 2953 3077 3105", "poses_and_their_eV_above_it_on_the_structures_mesh": [["I to 3 Ru", 0.0], ["I to 1 Ru", 0.18]], "structure_Å": "C1 0.00 0.00 3.46; H2 0.90 -0.15 2.85; H3 0.06 -0.49 4.44; H4 -0.30 1.05 3.52; I5 -1.66 -1.03 2.36; Ru(s) -3.57 -2.15 0.00; Ru(s) -0.81 -2.14 0.03; Ru(s) -2.18 0.24 0.03"}, "run_times": ["a search for a fragment's poses with the learned potential PET-MAD (69 atoms): 150 s on 16 vCPUs (AMD EPYC).", "relaxations with a learned potential, and not DFT (69 atoms): 9 s on one shared H100.", "rev-vdW-DF2 relaxation of a slab, 4 runs (64 to 69 atoms): 29 to 151 s each on 16 vCPUs (AMD EPYC).", "rev-vdW-DF2 single point on a slab, with a search for lower electronic states, 3 runs (64 to 69 atoms): 18 to 319 s each on 16 vCPUs (AMD EPYC).", "r²SCAN+rVV10 single point on a slab, with a search for lower electronic states, 2 runs (64 to 69 atoms): 115 to 211 s each on 16 vCPUs (AMD EPYC).", "optB88-vdW single point on a slab, with a search for lower electronic states, 2 runs (64 to 69 atoms): 35 to 89 s each on 16 vCPUs (AMD EPYC).", "RPBE single point on a slab, with a search for lower electronic states, 2 runs (64 to 69 atoms): 31 to 68 s each on 16 vCPUs (AMD EPYC).", "rev-vdW-DF2 force constants of an adsorbate by finite differences in the DFT code (69 atoms): 624 s on 16 vCPUs (AMD EPYC)."]}